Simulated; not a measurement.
{"formula": "SnGeO4", "space_group": "Cmmm", "property": "point defect", "of": {"defect": "Sb on Sn's site"}, "method": {"name": "HSE06 supercell at one k-point, with the atoms held where r²SCAN left them after a search in PBEsol, and corrected for its size", "program": "VASP 6.6.1, with our DFT code for the band gap and the permittivities, and pydefect 0.10.1 for the correction", "known_error": "Twenty donors' levels were 0.13 eV from measured ones on average, but the eight deeper than 0.1 eV were 0.3 off and the worst 1.2."}, "notes": ["Charges from +1 to −1 were calculated, in a supercell of 78 atoms whose images lie 9.7 Å apart. There, at one mean-value k-point, away from Γ, VASP relaxed eight defect structures with PBEsol, and then, with r²SCAN, the best at each charge that the defect held. A relaxation stops, often at its first step in the second functional, once it is predicted to gain under 4 meV more in the first or 8 meV in the second, and that gain is counted. One that runs out of steps may have up to 50 meV left. The size correction (after Kumagai and Oba) uses a static permittivity of 11.7 to 13.8 by axis.", "Only the nearest neighbours are listed, so longer bonds may be left out.", "The remaining notes are on the crystal's structure and ground state.", "The gap of an oxide of Zn, Cd, In or tetravalent Sn in r²SCAN is often half the real one."], "caution": "Some of these results are doubtful; see the notes after them.", "structure": {"cell": {"a": 6.428, "b": 6.545, "c": 3.043}, "sites": [["Sn", "2a", 0, 0, 0], ["Ge", "2c", 0.5, 0, 0.5], ["O", "4h", 0.2084, 0, 0.5], ["O", "4i", 0, 0.3166, 0]], "relaxed_in": "r²SCAN", "starting_structure": "a calculated one from the Open Quantum Materials Database"}, "values": {"host_band_gap_eV": 2.97, "stable_charges": [1, 0], "transition_levels": [{"charges": "+1/0", "above_valence_band_eV": 2.95, "below_conduction_band_eV": 0.02, "kind": "shallow donor"}]}, "ground_state": {"method": "r²SCAN", "program": "our DFT code", "energy_above_hull_meV_per_atom": 51, "magnetic_order": "none"}, "notes_on_the_results": {"notes": ["VASP then ran HSE06 on two of the defect's structures and on the perfect cell, with the atoms held. Those are the states that were stable in r²SCAN or might become so, and the hybrid hasn't tested any other charge. The valence-band top is the perfect cell's highest level, moved by r²SCAN's step from its k-point to the true top, and the gap of 3.0 eV is HSE06's by our DFT code. These values leave out spin–orbit coupling, which hardly changes the ground state's gap.", "As the Fermi level rises through the gap, the defect's charge goes from +1 to 0. (+1/0) is shallow: no deeper state of its electron was found, and a hydrogen-like model with a calculated band mass of 0.23 free-electron masses binds it by roughly 0.02 eV. No negative state was found to be stable in the gap.", "Counting from the valence-band top, the study from r²SCAN's energies, in the same gap, has (+1/0) shallow, about 0.02 eV from the conduction-band bottom by a hydrogen-like model.", "At a charge of +1, it has 6 O at 1.96 to 2.00 Å, where Sn had 6 O at 2.03 to 2.07 Å.", "In HSE06 some of the charge is in a band at a charge of 0, so that state is left out.", "At a charge of −1 the extra electrons spread widely from each of the search's usual starting structures that settled in PBEsol, whose conduction band lies too low. So four distorted starting structures were relaxed again at a k-point where that band lies 1.05 eV higher. None gave a settled structure with those electrons localised in the gap. A DX centre isn't ruled out.", "These further numbers aren't settled. A state at a charge of 0 isn't counted, since some of the charge is in a band. If it is counted, then by HSE06's own states, at +1 and 0, (+1/0) lies 0.75 eV inside the conduction band. The energy of so spread an electron depends on the cell. At its one k-point, the perfect crystal's lowest empty level lies 1.18 eV above the conduction-band bottom, and the electron gains up to 0.16 eV by exchange with itself.", "A shallow level's depth isn't the hybrid's own, since the model takes its mass and permittivity from the study in r²SCAN. HSE06 often makes so wide a gap too narrow, by a few tenths of an eV or, in the widest, by over 2 eV, so levels may lie further from one edge or both than is given, and one just inside the true gap may be missed."]}, "run_times": {"this_property": ["Our DFT code, r²SCAN single point (6 atoms, 128 k-points): 4 s on 4 vCPUs (Intel Xeon 6975P-C).", "Our DFT code, HSE06 single point (6 atoms, 128 k-points): 8 s on 16 vCPUs (Intel Xeon).", "Our DFT code, r²SCAN single point with band energies (6 atoms, 432 k-points, bands at 4 k-points): 6 s on 4 vCPUs (Intel Xeon 6975P-C).", "Our DFT code, r²SCAN DFPT Γ-point phonons, permittivity and Born charges with their ground state (6 atoms, 216 k-points, further k-points of its own for the field's response): 48 s on 4 vCPUs (Intel Xeon 6975P-C).", "pydefect, finite-size charge corrections, 10 runs: 1 to 3 s each on 4 vCPUs (AMD EPYC), summing to 20 s.", "Its runs, timed or not, include those on the perfect crystal, and the semilocal search for the defect's structures."]}}